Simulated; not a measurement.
{"formula": "Ni3N", "space_group": "P6_322", "property": "surface energy and work function", "of": {"face": "(1 0 -1 0)", "termination": "Ni2N, with 2 Ni at 1.31 Å beneath it as cut"}, "method": {"name": "r²SCAN on a slab", "program": "dft", "known_error": "In our r²SCAN tests, work functions were 0.2 eV too low on average and up to 0.7 (37 faces of 16 crystals), and five elements' mean surface energies within 21% of measurement; compounds' are untested."}, "notes": ["The slab has no spin, so any moment that Ni would take up at the face is left out.", "The surface stress is rough: in our test on one face of a metal, it went from 0.8 to 1.9 N/m with the mesh and the thickness.", "The cut breaks 61.9 Ni–Ni (2.63 to 2.66 Å) and 20.6 Ni–N (1.86 Å) bonds per nm², for the two new faces together.", "The slab is bare and stoichiometric. A learned potential (PET-OMat) chose its cut and starting positions, from which r²SCAN relaxed it. A reconstruction may have been missed, and no other thickness was tried."], "structure": {"cell": {"a": 4.573, "c": 4.238}, "sites": [["Ni", "6g", 0.329, 0, 0], ["N", "2c", "1/3", "2/3", 0.25]], "relaxed_in": "r²SCAN", "starting_structure": "a calculated one from the Materials Project", "slab": {"atoms": 24, "thickness_A": 11.9, "surface_cell": {"a": 4.24, "b": 4.57, "gamma": 90.0}}}, "values": {"surface_energy_J_per_m2": 1.89, "work_function_eV": 4.88, "tensile_surface_stress_averaged_over_directions_N_per_m": 1.6, "outer_atoms_move_out_from_slab_middle_A": {"Ni": -0.17, "N": -0.07}}, "ground_state": {"method": "r²SCAN", "program": "dft", "energy_above_hull_meV_per_atom": 31, "magnetic_order": "none"}, "run_times": {"this_property": ["The learned potential PET-OMat, first guess at the structure, which DFT may not use (8 atoms): 8 s on 4 vCPUs (AMD EPYC).", "The learned potential PET-OMat, screening and relaxations of candidate slabs, 3 runs (at most 112 atoms): from 45 s (1 face) to 4.0 min (12 faces) on 16 vCPUs (AMD EPYC), summing to 5.8 min.", "r²SCAN relaxation in a fixed cell, 5 runs (cell with vacuum): from 2.0 min (24 atoms, 64 k-points, 5 steps) to 88 min (96 atoms, 20 k-points, 4 steps) on 16 vCPUs, summing to 2.1 h.", "r²SCAN single point, 7 runs: from 54 s (24 atoms, 144 k-points, cell with vacuum) to 14 min (96 atoms, 42 k-points, cell with vacuum) on 16 vCPUs, summing to 32 min.", "r²SCAN single point, 3 runs (8 atoms): from 19 s (2,304 k-points) to 1.8 min (2,673 k-points) on 4 vCPUs (AMD EPYC), summing to 3.6 min.", "Together these used 43 vCPU-hours.", "These runs were for 5 cuts of its faces together."]}}